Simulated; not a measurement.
{"formula": "LaInS3", "space_group": "P2_1/m", "property": "band gap", "method": {"name": "HSE06, without phonons or spin–orbit coupling, but for the values that name the coupling", "program": "dft", "known_error": "In our tests on 150 semiconductors to which it gave 1 to 4 eV, HSE06 missed the measured gap by 0.3 eV on average, and was up to about 1 eV too narrow in ionic ones."}, "notes": ["HSE06's band edges were sought on its k-mesh, at points where the ground state's bands lie at or near their edges, and where its own levels pointed to a narrower gap. So a place that symmetry doesn't fix is usually taken from those bands, and is only rough.", "Coordinates of k are in the reciprocal axes of the conventional cell."], "structure": {"cell": {"a": 7.173, "b": 5.104, "c": 7.367, "beta": 103.12}, "sites": [["La", "2e", 0.0613, 0.25, 0.2554], ["In", "2e", 0.4756, 0.25, 0.6904], ["S", "2e", 0.1284, 0.25, 0.6631], ["S", "2e", 0.4866, 0.25, 0.3443], ["S", "2e", 0.7936, 0.25, 0.9079]], "relaxed_in": "r²SCAN+rVV10", "starting_structure": "a calculated one from the Alexandria database"}, "values": {"band_gap_eV": 2.81, "gap_type": "indirect", "valence_top_at": "near k = (0.27, 0.42, −0.13)", "conduction_bottom_at": "zone-boundary point k = (0, 0, 0.5)", "least_direct_gap_eV": 2.94, "least_direct_gap_at": "near k = (0.2, 0, 0.2)", "band_gap_with_spin_orbit_eV": 2.81}, "ground_state": {"method": "r²SCAN+rVV10", "program": "dft", "energy_above_hull_meV_per_atom": 105, "band_gap_eV": 2.25, "magnetic_order": "none"}, "notes_on_the_results": {"notes": ["Spin–orbit coupling doesn't change the gap in r²SCAN on this structure, and so is taken not to change HSE06's.", "The remaining notes are on the crystal's structure and ground state.", "Another structure of this formula, one from OQMD in space group Pnma, lies 104 meV per atom below the crystal."]}, "run_times": {"this_property": ["HSE06 single point with band energies (10 atoms, 50 k-points, bands at 8 k-points): 18 s on 16 vCPUs (AMD EPYC).", "r²SCAN single point, 2 runs (10 atoms): 7 s (36 k-points) and 15 s (150 k-points) on 4 vCPUs (Intel Xeon).", "r²SCAN single point with band energies (10 atoms, 36 k-points, bands at 103 k-points): 6 s on 16 vCPUs (AMD EPYC).", "r²SCAN single point with band energies, 2 runs (10 atoms, 36 k-points): 9 s (bands at 26 k-points) and 13 s (bands at 55 k-points) on 4 vCPUs (Intel Xeon).", "r²SCAN+SOC single point with band energies (10 atoms, 36 k-points, with a search for the band edges over many further k-points): 10 s on 16 vCPUs (AMD EPYC).", "Together these used 12 vCPU-minutes.", "Of these, the runs added for a study of the band edges with spin–orbit coupling (methods run: r²SCAN, r²SCAN+SOC) used 7.2 vCPU-minutes.", "A calculation may also rest on runs that weren't added for it."]}}